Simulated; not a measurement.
{"step": "Al(N(CH3)2)2(Cp)* → Al(N(CH3)2)2* + (Cp)*", "abbreviations": {"Cp": "cyclopentadienyl, C5H5"}, "face": "θ-CuAl₂(001)", "about": "Part of a network of reactions for the thermal atomic layer deposition of CuAl2 on itself. The slab was cut from the crystal at rev-vdW-DF2's lattice (a = 6.044, c = 4.870 Å), and is 7.1 Å thick, with its lowest 55% of atoms held and Al outermost. In rev-vdW-DF2 it had the lowest surface energy of 29 endings of 9 low-index faces that aren't polar, each in its smallest cell, at chemical potentials midway between those of the film's equilibria with its two neighbouring solids. In rev-vdW-DF2's tests of this slab with Cl, CO and an adatom, a finer k-mesh than the energies' moved an energy of adsorption by up to 0.07 eV (5.8%), a wider cell (where the site was the same) by 0.02 eV (1.8%), and more held layers by 0.10 eV (8.0%), where the percentages are of those energies' mean size. The film is taken to be this form of the crystal, though it may grow in another, or be amorphous.", "method": "Plane-wave PAW DFT in our DFT code. rev-vdW-DF2 made the structures and vibrations, from starts that learned potentials proposed, and r²SCAN+rVV10, optB88-vdW and RPBE are single points on those structures. optB88-vdW is close kin to rev-vdW-DF2, so their agreement shows little, and RPBE has no dispersion, so it binds large fragments too weakly. A star marks what is adsorbed. Each fragment is alone in its cell on a clean face, where a film that grows is crowded and rough. Energies are electronic, with no zero-point energy unless they say so. The slab is Al80Cu30, with its lowest 60 atoms held, in a cell of 1.83 nm² by 25 Å, with a dipole correction. Its k-mesh is 2×2 shifted for structures and 3×3 for energies, which are extrapolated from a Gaussian smearing of 0.2 eV. Each energy had a search for lower electronic states. rev-vdW-DF2's also tested for a magnet, and the other methods have spin only where it found one. Wavenumbers are with the slab held still, so by the reduced mass the stretch of a bond to one of its atoms is too low, by up to about half where that atom is much the lighter. Reactants and products are each at their lowest found, and apart, from runs that aren't among those timed here. Free molecules and solids were relaxed in rev-vdW-DF2 too, in cells and meshes of their own, and each method has one cutoff for them and the slab. Atoms count as bonded within 1.22 times the sum of their covalent radii plus 0.1 Å, and hollows of different stacking aren't told apart.", "search": "The learned potential PET-MAD began 32 scans, and refined the lowest, which it also tried at 24 other places. Another learned potential climbed from 32 copies of the lowest tops. DFT tried 3 of the lowest paths, and a lower one may exist. Moves between sites and conformers are taken to be faster than the step. One calculator jumped between all these structures, which is the likely cause of any warning on its trajectory's energy.", "known_errors": ["Against 15 barriers of small molecules on Ru, Rh, Ir and NiAl, derived from measurements (three are those of functionals that match molecular beams, one of them RPBE), the mean absolute error was 0.41 eV (46% of the mean size) in rev-vdW-DF2, 0.50 (55%) in r²SCAN+rVV10, 0.35 (39%) in optB88-vdW and 0.16 (18%) in RPBE. On average rev-vdW-DF2 put the 7 from the gas 0.56 eV (77%) too low, the 5 splittings on the surface 0.29 eV (31%) too low and the 3 recombinations 0.28 eV (22%) too high. In rev-vdW-DF2, 29 differences between them of over 0.2 eV (0.87 on average) were 58% off, and 86% had the right sign. So rev-vdW-DF2 missed our pass mark (0.2 eV and 25%, with differences under 50% off and 85% right in sign). RPBE met it. Trends between faces are barely tested. No measured case had a halogen, a precursor or a large ligand, or was on Mo or a silicide.", "In all 26 whole reactions that were checked against tabulated enthalpies (of metal halides, carbonyls and RuO₄), all four methods put the way from the gaseous precursor to the film too far uphill, by a mean 1.6 to 1.9 eV a molecule (47% to 57% of the mean size). Their spread doesn't show this error, and how it's shared among the steps is unknown.", "A random 162 steps were searched again on PET-MAD alone, about three times as hard and from another seed. In rev-vdW-DF2 its top was over 0.1 eV lower (about 14% of a typical barrier) in 24, and that much higher in 11. Only 10 of the lower ones were converged saddles that lead to the products, and those were at most 0.5 eV lower.", "As a test of the program alone, VASP made r²SCAN+rVV10 single points on the same structures for 1099 steps of smaller fragments without spin. Its barriers differed from our DFT code's by a mean 0.004 eV (0.6% of their mean size), and by at most 0.03."], "outcome": "The top is a saddle that was converged on DFT's forces, with a negative curvature along its mode. DFT relaxations from its two sides gave the structures before and after it. Those could stop at 0.05 eV/Å, so either may be a shelf and no true minimum.", "top_above_the_reactants_eV": {"rev-vdW-DF2": 0.64, "r²SCAN+rVV10": 0.83, "optB88-vdW": 0.65, "RPBE": 0.77, "range": "0.19 eV, 26% of their mean size (0.19 eV without RPBE)"}, "top_above_the_free_molecule_eV": {"rev-vdW-DF2": -1.97, "r²SCAN+rVV10": -1.96, "optB88-vdW": -2.09, "RPBE": -0.22, "range": "1.87 eV, 120% of their mean size (0.13 eV without RPBE)", "signs": "agree"}, "reaction_energy_eV": {"rev-vdW-DF2": -0.13, "r²SCAN+rVV10": 0.06, "optB88-vdW": -0.13, "RPBE": -0.17, "range": "0.23 eV, 188% of their mean size (0.19 eV without RPBE)", "signs": "differ"}, "rates": {"about": "By transition-state theory, at kT/h over the highest in free energy of the top and the two sides, with no tunnelling, diffusion or count of equivalent paths. Where two fragments meet, a constant is per site, and is to be multiplied by both coverages. The adsorbate's atoms vibrate harmonically on a rigid slab, with imaginary modes and those under 50 cm⁻¹ raised to that, which understates the entropy of what is loosely bound.", "°C": [200, 300, 400], "forward": {"rev-vdW-DF2_zero_point_change_to_the_top_eV": -0.04, "rev-vdW-DF2_prefactor_over_the_top_at_300_°C_per_s": "2.4e+12", "log10_rate_constant_per_s": {"rev-vdW-DF2": [6.0, 7.2, 8.0], "r²SCAN+rVV10": [4.0, 5.5, 6.5], "optB88-vdW": [5.9, 7.1, 7.9], "RPBE": [4.6, 6.0, 7.0], "range": [2.0, 1.7, 1.5], "range_without_RPBE": [2.0, 1.7, 1.5]}}, "backward": {"rev-vdW-DF2_zero_point_change_to_the_top_eV": 0.01, "rev-vdW-DF2_prefactor_over_the_top_at_300_°C_per_s": "7.9e+11", "log10_rate_constant_per_s": {"rev-vdW-DF2": [3.5, 5.0, 6.0], "r²SCAN+rVV10": [3.6, 5.0, 6.0], "optB88-vdW": [3.5, 5.0, 6.0], "RPBE": [1.7, 3.5, 4.7], "range": [1.9, 1.5, 1.3], "range_without_RPBE": [0.1, 0.0, 0.0]}}, "from_the_gas": {"about": "Of an ideal gas that is trapped at every collision, and then either leaves or takes this step, on 15 sites a nm².", "collisions_per_site_and_s_at_10_Pa": [6000.0, 5500.0, 5000.0], "log10_chance_per_collision": {"rev-vdW-DF2": [0.0, 0.0, 0.0], "r²SCAN+rVV10": [0.0, 0.0, 0.0], "optB88-vdW": [0.0, 0.0, 0.0], "RPBE": [-6.3, -6.5, -6.6], "range": [6.3, 6.5, 6.6], "range_without_RPBE": [0.0, 0.0, 0.0]}}}, "in_rev-vdW-DF2": {"apart": {"Al(N(CH3)2)2(Cp)*": "Al to 3 Al; N to 1 Al (×2)", "Al(N(CH3)2)2*": "Al to 4 Al; N to 1 Al (×2)", "(Cp)*": "C to 1 Al"}, "along_the_path": {"before": {"eV_against_the_top_on_the_structures_mesh": -0.28, "parting_Al1–C24_Å": 2.1, "bonded": "Al to 2 Al; N to 1 Al (×2)"}, "top": {"eV_against_the_top_on_the_structures_mesh": 0.0, "parting_Al1–C24_Å": 2.73, "bonded": "Al to 3 Al and 1 Cu; N to 1 Al (×2); C to 1 Al"}, "after": {"eV_against_the_top_on_the_structures_mesh": -0.19, "parting_Al1–C24_Å": 3.79, "bonded": "Al to 3 Al and 1 Cu; N to 1 Al (×2); C to 1 Al"}}, "at_the_top": {"bonds_to_the_slab_Å": {"Al1–Al(s)": [2.46, 2.91, 3.0], "Al1–Cu(s)": [2.97], "N6–Al(s)": [2.1], "N15–Al(s)": [2.12], "C28–Al(s)": [2.23]}, "own_bonds_Å": {"Al1–N6": 1.96, "C2–N6": 1.48, "N6–C7": 1.48, "Al1–N15": 1.98, "C11–N15": 1.48, "N15–C16": 1.49, "C20–C22": 1.38, "C22–C24": 1.45, "C24–C26": 1.4, "C20–C28": 1.46, "C26–C28": 1.44}, "bader_charge_e": -1.42, "bader_charges_e": {"Al1": 1.13, "C2": 0.29, "N6": -1.5, "C7": 0.29, "C11": 0.3, "N15": -1.49, "C16": 0.28, "C20": -0.07, "C22": -0.06, "C24": -0.2, "C26": -0.06, "C28": -0.43}, "work_function_eV": {"clean": 4.06, "with_it": 3.47}, "d_band_centre_of_the_bonded_atoms_when_clean_eV": -3.81, "largest_move_of_a_slab_atom_Å": 0.52, "wavenumbers_cm-1": "79i 53 77 80 98 114 136 138 148 167 176 184 203 208 222 232 251 257 284 301 333 354 389 403 417 508 529 583 595 670 704 730 792 817 845 863 880 886 969 989 1007 1010 1032 1048 1072 1077 1085 1090 1098 1132 1135 1196 1197 1227 1310 1351 1380 1383 1390 1402 1410 1410 1423 1428 1430 1436 1446 1449 1454 1463 2893 2896 2899 2901 2947 2951 2952 2956 2991 3014 3023 3024 3035 3039 3100 3137 3143", "structure_Å": "Al1 0.00 0.00 1.91; C2 2.21 -1.65 2.96; H3 2.69 -2.64 2.93; H4 2.87 -0.93 2.45; H5 2.10 -1.35 4.02; N6 0.90 -1.70 2.28; C7 0.10 -2.75 2.96; H8 0.67 -3.69 3.00; H9 -0.83 -2.96 2.41; H10 -0.15 -2.44 3.99; C11 -2.63 -0.90 3.11; H12 -3.71 -0.65 3.17; H13 -2.56 -1.85 2.57; H14 -2.25 -1.02 4.13; N15 -1.91 0.18 2.39; C16 -2.21 1.44 3.13; H17 -1.87 1.36 4.18; H18 -1.71 2.29 2.65; H19 -3.30 1.62 3.14; C20 1.74 3.75 2.98; H21 1.60 4.82 2.81; C22 0.82 2.90 3.56; H23 -0.17 3.19 3.91; C24 1.40 1.58 3.64; H25 1.02 0.77 4.27; C26 2.71 1.66 3.14; H27 3.47 0.89 3.17; C28 2.93 2.99 2.65; H29 3.93 3.43 2.67; Cu(s) -0.58 -0.77 -0.90; Al(s) -2.41 0.48 0.35; Al(s) 0.87 1.17 -0.07; Al(s) 1.19 -2.20 0.26; Al(s) 2.93 3.14 0.42"}}, "notes": ["Whatever has over nine atoms other than H is in a wider cell than the rest. Each energy is taken against its own cell's clean slab.", "No barrier was sought between the gas and its adsorbed state."], "run_times": ["a search for a fragment's poses with the learned potential PET-MAD (139 atoms): 1,414 s on 16 vCPUs (AMD EPYC).", "a search for a step's saddles with the learned potential PET-MAD (139 atoms): 2,393 s on 16 vCPUs (Intel Xeon).", "rev-vdW-DF2 search for a saddle and its ends in our DFT code, with the learned potential PET-MAD choosing the steps, 2 runs (139 atoms): 563 to 2,103 s each on 16 vCPUs (AMD EPYC, Intel Xeon).", "rev-vdW-DF2 relaxation of a slab in our DFT code (110 atoms): 31 s on 16 vCPUs (AMD EPYC).", "rev-vdW-DF2 single point on a slab in our DFT code, with a search for lower electronic states, 3 runs (110 to 139 atoms): 31 to 241 s each on 16 vCPUs (AMD EPYC).", "r²SCAN+rVV10 single point on a slab in our DFT code, with a search for lower electronic states, 2 runs (110 to 139 atoms): 165 to 201 s each on 16 vCPUs (AMD EPYC).", "optB88-vdW single point on a slab in our DFT code, with a search for lower electronic states, 2 runs (110 to 139 atoms): 66 to 77 s each on 16 vCPUs (AMD EPYC).", "RPBE single point on a slab in our DFT code, with a search for lower electronic states, 2 runs (110 to 139 atoms): 41 to 205 s each on 16 vCPUs (AMD EPYC, Intel Xeon).", "searches for saddles and their ends with a learned potential, and not DFT (139 atoms): 30 s on one shared H100.", "rev-vdW-DF2 force constants of an adsorbate by finite differences in our DFT code, 5 runs (139 atoms): 730 to 1,921 s each on 16 vCPUs (AMD EPYC, Intel Xeon)."]}